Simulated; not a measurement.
{"compound": "Cu(C8H23Si3)(C11H20N2)", "formula": "C19H43CuN2Si3", "g_per_mol": 447.4, "ligands_with_charges_guessed_from_their_bond_lengths": {"C8H23Si3": "CC[Si-]([Si](C)(C)C)[Si](C)(C)C, bound by 1 Si", "C11H20N2": "CC(C)(C)n1[c-][n+](C(C)(C)C)cc1, bound by 1 C"}, "crystal": "The start is a measured structure (at 173 K, Sgro et al., 2015, doi:10.1039/c4dt03770g; COD 7033796). As it's used here, it's in P-1 and is made of molecules, with 2 C19H43CuN2Si3 in a primitive cell.", "method": "Plane-wave PAW DFT in VASP 6.6.1, at 520 eV, without spin–orbit coupling. rev-vdW-DF2 relaxed the crystal, with its cell and in its starting symmetry unless a mode at Γ proved clearly unstable, and the free molecule. r²SCAN-D4, r²SCAN+rVV10 and, in all but the dearest crystals, PBE0-D4 are single points on those structures. The compound is taken to stay this crystal and to evaporate whole: melting, other crystal forms, the loss of a ligand and decomposition weren't calculated, so a value doesn't show that it can be sublimed. Each molecule is in a cube that keeps it over 9 Å from its images, with a dipole correction. The crystal's k-mesh is 2×2×2 for its energies, in a primitive cell of 10.6×11.8×11.7 Å, and repeats over at least 10.5 Å for its relaxation. PBE0's exact exchange is cut off at 7 Å in both phases. No larger or smaller molecule was tried in the vapour. Every method shares rev-vdW-DF2's harmonic vibrations. The crystal has no thermal expansion or disorder, which overstates the entropy of sublimation and the pressure. The gas is ideal, with one conformer and any mirror image. Above its melting point the real pressure is the liquid's, which is lower. The vibrations come from finite differences, of 0.007 Å in the gas and 0.007 Å in the crystal, in a cell of 136 atoms at one k-point, with Phonopy and no dipole–dipole correction. Imaginary modes count as real, and none as under 8 cm⁻¹. By our own approximation, each group that can turn has a weak further spring, so that its entropy tends to a free rotor's and doesn't grow without limit.", "known_errors": ["In a check against measurements, rev-vdW-DF2 met our marks for enthalpies and temperatures, but missed our mark for changes between like compounds. They're mostly halides, carbonyls, cyclopentadienyls and β-diketonates, with no amide or alkoxide. Some vibrations, single points and gases' shapes were redone after its first scores.", "On 69 measured crystals the enthalpy's mean error was 13% in rev-vdW-DF2, 13% in r²SCAN-D4, 19% in r²SCAN+rVV10 and 11% in PBE0-D4, with biases of +8%, +3%, +17% and +3%. Part of that is the measurements', as two of one compound differ by 13% on average, in the 39 that have several. In rev-vdW-DF2 the change between 92 like pairs was off by 14 kJ/mol (81% of its mean size), with the right sign in 40 of the 53 changes of 10 kJ/mol or more.", "On 29, the kelvins at which a measured pressure is reached were off by 8%, 12%, 8% and 12%, in that order of methods, and the pressures by a mean 1.0, 1.6, 1.0 and 1.7 powers of ten. For the 16 metal-organics, hypothetical packings included, log10 of the calculated pressure over the measured one averaged +1.2, +1.9, +0.1 and +2.4, and 9 M(acac)3's entropies of sublimation were 12 to 20% too high, which r²SCAN+rVV10's high enthalpies offset.", "Hypothetical packings were off by 24% in 25 enthalpies and 15% in 6 temperatures, in rev-vdW-DF2. The worst temperature, ZrBr4's, was off by -44%.", "A second DFT program, our DFT code, repeated 44 early crystals' static energies on the same structures. It differed by a mean 1.5% in r²SCAN+rVV10, but was always lower in rev-vdW-DF2: by 4 to 7% for compounds with carbon, and by up to 18% for halides.", "In small crystals, 680 eV (six tested) or finer grids (five) moved the static energies by 0.6% at most. Another 3 Å on the least vacuum and the mesh's least repeat (eleven) moved them by up to 0.3%, or 2% in SbI3. A larger cell for the vibrations moved six crystals' entropies by up to 1.6%, and their lowest optical modes by up to 7%, but in 39 whose first cell had forces of over 0.04 eV/Å it moved the entropy by up to 6%, and in 17 of those a low mode by 10 to 58%. ", "For a random 30 early molecules of over 35 atoms, a longer search of the gas's shapes, from another seed, gained at most 0.6 kJ/mol (0.3% of the static energy). "], "spin": {"net_unpaired_electrons": "0", "about": "No other spin of the crystal's own molecule was calculated."}, "sublimation": [{"change": "Cu(C8H23Si3)(C11H20N2), crystal → Cu(C8H23Si3)(C11H20N2), gas", "static_energy_kJ_per_mol": {"rev-vdW-DF2": 153.1, "r²SCAN-D4": 134.0, "r²SCAN+rVV10": 152.0, "PBE0-D4": 132.3, "range": "20.8 kJ/mol, 15% of their mean size"}, "enthalpy_at_298_K_kJ_per_mol": {"rev-vdW-DF2": 149.0, "r²SCAN-D4": 130.0, "r²SCAN+rVV10": 147.9, "PBE0-D4": 128.2, "range": "20.8 kJ/mol, 15% of their mean size"}, "entropy_at_298_K_and_1_bar_J_per_mol_K": 274, "zero_point_change_kJ_per_mol": -4.0}], "vapour_pressure_over_the_crystal": {"°C": [25, 125, 175, 225], "log10_Pa": {"r²SCAN-D4": [-3.5, 2.2, 4.1, 5.6], "r²SCAN+rVV10": [-6.6, -0.1, 2.0, 3.7], "PBE0-D4": [-3.2, 2.5, 4.3, 5.8]}, "K_at_which_it_is_133_Pa_(1_Torr)": {"rev-vdW-DF2": 454, "r²SCAN-D4": 396, "r²SCAN+rVV10": 451, "PBE0-D4": 390, "range": "64 K, 15% of their mean size"}}, "parts_of_the_first_static_energy_kJ_per_mol": {"parting_the_rigid_molecules_in_rev-vdW-DF2": 161.2, "their_relaxing_in_the_gas_in_rev-vdW-DF2": -8.1, "the_D4_term_of_r²SCAN-D4": 91.8, "the_D4_term_of_PBE0-D4": 145.4}, "in_rev-vdW-DF2": {"mean_bonds_Å": {"measured": {"Cu–C": 1.948, "Cu–Si": 2.275}, "relaxed_crystal": {"Cu–C": 1.932, "Cu–Si": 2.274}, "gas": {"Cu–C": 1.925, "Cu–Si": 2.263}}, "crystal": {"density_g_per_cm3": 1.165, "short_contacts_between_molecules_Å": {"H···H": 2.05, "C···H": 2.68, "Si···H": 3.2, "Cu···C": 3.73}, "lowest_optical_modes_at_Γ_cm-1": "21 23 36 38 42 44 46 49 51 52 55 57", "space_group": "P-1", "hall_symbol": "-P 1", "cell_Å_and_degrees": [10.553, 11.711, 11.777, 72.95, 68.896, 74.2], "fractional_sites": "Cu 0.6062 0.2256 0.8941; Si 0.9967 0.2172 0.7167; Si 0.7476 0.3000 0.5364; Si 0.7849 0.1797 0.7254; N 0.4498 0.2090 0.1618; N 0.3464 0.3577 0.0479; C 0.3338 0.2643 0.2426; C 0.2685 0.3577 0.1708; C 0.4598 0.2657 0.0402; C 0.5068 0.0612 0.3427; C 0.5609 0.9986 0.1419; C 0.6939 0.1405 0.1562; C 0.1840 0.5400 0.9814; C 0.2845 0.3744 0.8608; C 0.4347 0.5103 0.8599; C 0.8618 0.9194 0.8215; C 0.5530 0.1020 0.2007; C 0.3124 0.4456 0.9371; C 0.0031 0.3853 0.6621; C 0.0341 0.1652 0.8719; C 0.1464 0.1373 0.6009; C 0.9077 0.2960 0.3949; C 0.6740 0.4656 0.5442; C 0.6174 0.2420 0.5011; C 0.8333 0.0122 0.7066; H 0.3050 0.2340 0.3431; H 0.1732 0.4211 0.1988; H 0.5023 0.1326 0.3882; H 0.4056 0.0332 0.3785; H 0.5828 0.9821 0.3696; H 0.5966 0.0259 0.0392; H 0.4597 0.9716 0.1709; H 0.6353 0.9188 0.1711; H 0.7287 0.1707 0.0537; H 0.7712 0.0627 0.1834; H 0.6885 0.2149 0.1982; H 0.1606 0.6045 0.8990; H 0.0926 0.4981 0.0371; H 0.2016 0.5923 0.0366; H 0.3774 0.3075 0.8267; H 0.2565 0.4374 0.7797; H 0.1988 0.3256 0.9180; H 0.4521 0.5631 0.9146; H 0.4125 0.5732 0.7763; H 0.5301 0.4445 0.8292; H 0.9492 0.9347 0.8421; H 0.8866 0.8250 0.8096; H 0.7714 0.9262 0.9053; H 0.9044 0.4397 0.7076; H 0.0204 0.4151 0.5608; H 0.0870 0.4070 0.6825; H 0.1393 0.1752 0.8605; H 0.0260 0.0692 0.9145; H 0.9608 0.2194 0.9392; H 0.1275 0.1601 0.5099; H 0.1610 0.0375 0.6325; H 0.2439 0.1653 0.5867; H 0.8817 0.3466 0.3084; H 0.9557 0.2019 0.3846; H 0.9861 0.3374 0.4018; H 0.7352 0.5041 0.5772; H 0.5675 0.4754 0.6078; H 0.6705 0.5216 0.4514; H 0.5215 0.2361 0.5802; H 0.6612 0.1505 0.4811; H 0.5887 0.3025 0.4190; H 0.7489 0.9915 0.6859; H 0.9248 0.0038 0.6233"}, "gas": {"Cu(C8H23Si3)(C11H20N2)": {"search": "The learned potential OrbMol-v2 relaxed 40 shaken starts, with any groups turned, and no other isomer tried. DFT relaxed the shape that it has in the crystal's start, and the potential's lowest. They ended within 0.3 kJ/mol.", "ligand_atoms_at_bonding_distance": "Cu has 1 C and 1 Si", "dipole_D": 8.82, "symmetry_within_0.3_Å": {"symmetry_number": 1, "is_chiral": true}, "lowest_modes_cm-1": "12 20 32 35 43 49 51 60 64 67 70 79", "structure_Å": "Cu -0.199 0.502 -0.112; Si 2.336 -1.990 1.061; Si -1.005 -1.948 2.778; Si 0.579 -0.560 1.728; N -0.232 2.454 -2.345; N -1.638 0.847 -2.685; C -0.818 2.689 -3.578; C -1.705 1.677 -3.791; C -0.728 1.314 -1.776; C 1.123 4.510 -2.585; C 0.282 3.782 -0.340; C 2.084 2.457 -1.513; C -3.354 -0.633 -3.675; C -3.306 -0.191 -1.208; C -1.493 -1.579 -2.291; C 2.420 1.492 2.705; C 0.817 3.303 -1.695; C -2.449 -0.392 -2.466; C 1.675 -3.571 0.246; C 3.469 -1.166 -0.222; C 3.433 -2.508 2.521; C -0.238 -3.138 4.044; C -1.976 -2.997 1.531; C -2.265 -0.881 3.713; C 1.300 0.543 3.150; H -0.576 3.535 -4.207; H -2.357 1.502 -4.636; H 1.526 4.207 -3.563; H 0.235 5.142 -2.739; H 1.886 5.123 -2.086; H 0.068 2.925 0.320; H -0.644 4.365 -0.468; H 1.034 4.418 0.152; H 1.885 1.593 -0.858; H 2.875 3.066 -1.050; H 2.448 2.084 -2.483; H -3.936 -1.548 -3.496; H -4.067 0.192 -3.826; H -2.773 -0.782 -4.598; H -2.666 -0.030 -0.325; H -3.924 -1.084 -1.032; H -3.969 0.680 -1.325; H -0.855 -1.701 -3.180; H -2.071 -2.504 -2.139; H -0.843 -1.432 -1.411; H 3.285 0.935 2.308; H 2.786 2.121 3.534; H 2.074 2.164 1.903; H 1.006 -3.338 -0.599; H 1.110 -4.192 0.959; H 2.508 -4.181 -0.144; H 4.299 -1.836 -0.504; H 3.906 -0.229 0.160; H 2.905 -0.919 -1.137; H 2.856 -3.053 3.284; H 3.885 -1.630 3.012; H 4.255 -3.163 2.183; H -1.022 -3.703 4.577; H 0.356 -2.594 4.796; H 0.429 -3.867 3.557; H -1.311 -3.630 0.921; H -2.552 -2.357 0.844; H -2.688 -3.659 2.053; H -2.779 -0.186 3.028; H -1.776 -0.277 4.493; H -3.031 -1.507 4.202; H 0.467 1.127 3.581; H 1.667 -0.113 3.960"}}}, "doubts": ["Some of these results are doubtful; see the notes after them."], "notes_on_the_results": {"doubts": ["Free Cu(C8H23Si3)(C11H20N2) has 1 mode under 15 cm⁻¹ in size. Unless it's only a group's turning, such a mode swings too far in the harmonic model, and each may overstate the pressure two to four times."]}, "run_times": ["r²SCAN single point on a molecule, to choose its spin, in VASP (68 atoms): 51 s on 32 vCPUs (AMD EPYC).", "rev-vdW-DF2 relaxation of a crystal and its cell in VASP (136 atoms): 595 s on 16 vCPUs (AMD EPYC).", "rev-vdW-DF2 force constants of a crystal by finite differences in VASP, 3 runs (136 atoms): 4,686 to 5,389 s each on 16 vCPUs (Intel Xeon).", "phonons and free energies from the force constants, in Phonopy (136 atoms): 6 s on 4 vCPUs (AMD EPYC).", "single points on a crystal, up to r²SCAN+rVV10, in VASP (136 atoms): 862 s on 16 vCPUs (AMD EPYC).", "single points on a crystal, up to PBE0, in VASP (136 atoms): 10,378 s on 32 vCPUs (AMD EPYC).", "rev-vdW-DF2 single point on a molecule in its crystal's shape, in VASP (68 atoms): 216 s on 32 vCPUs (AMD EPYC).", "a search of a molecule's shapes, with the learned potential OrbMol-v2 (68 atoms): 310 s on 8 vCPUs (AMD EPYC).", "rev-vdW-DF2 relaxation of a molecule in VASP, 2 runs (68 atoms): 951 to 1,666 s each on 32 vCPUs (AMD EPYC, Intel Xeon).", "rev-vdW-DF2 force constants of a molecule by finite differences in VASP, 15 runs (68 atoms): 1,171 to 2,089 s each on 32 vCPUs (AMD EPYC, Intel Xeon).", "single points on a molecule, up to r²SCAN+rVV10, in VASP (68 atoms): 587 s on 32 vCPUs (Intel Xeon).", "single points on a molecule, up to PBE0, in VASP (68 atoms): 596 s on 32 vCPUs (AMD EPYC)."]}